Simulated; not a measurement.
{"formula": "Cs7Cu6F19", "space_group": "P2_1/c", "property": "effective masses", "method": {"name": "r²SCAN without spin–orbit coupling or phonons, as the bare bands' conductivity masses, averaged over each edge's carriers at 300 K", "program": "The DFT code and BoltzTraP2 26.3.1"}, "notes": ["A carrier's mass is the harmonic mean over directions.", "The distance to the next band is the least at one k-point, among the states within 0.1 eV of the edge.", "The moments are held in their order, which a real crystal may have lost at 300 K. Another order, even of nearly the same energy, can halve or double a heavy mass.", "Values are capped at 50 mₑ. A heavier mass is only rough, and the interpolation's noise can make it far too light.", "Coordinates of k are in the reciprocal axes of the conventional cell.", "The remaining notes are on the crystal's structure and ground state.", "r²SCAN can choose the wrong magnetic order, or give one to a crystal that really has none."], "caution": "Some of these results are doubtful; see the notes after them.", "structure": {"cell": {"a": 11.447, "b": 6.272, "c": 15.919, "beta": 97.46}, "sites": [["Cs", "2a", 0, 0, 0], ["Cs", "4e", 0.0942, 0.0083, 0.7069], ["Cs", "4e", 0.341, -0.0033, 0.9354], ["Cs", "4e", 0.4457, 0.0066, 0.6527], ["Cu", "4e", 0.1711, 0.0026, 0.4869], ["Cu", "4e", 0.2276, 0.5012, 0.8223], ["Cu", "4e", 0.2694, 0.5031, 0.6542], ["F", "2c", 0, 0, 0.5], ["F", "4e", 0.1182, 0.4982, 0.6908], ["F", "4e", 0.1376, 0.1922, 0.3901], ["F", "4e", 0.1414, 0.7242, 0.8634], ["F", "4e", 0.208, 0.7099, 0.0686], ["F", "4e", 0.2248, 0.2224, 0.0752], ["F", "4e", 0.3127, 0.2238, 0.2821], ["F", "4e", 0.3135, 0.6947, 0.7538], ["F", "4e", 0.3306, 0.5041, 0.9576], ["F", "4e", 0.4232, 0.5092, 0.6267]], "relaxed_in": "r²SCAN", "starting_structure": "a measured one from the Crystallography Open Database"}, "values": {"electron_mass_mₑ": "over 50", "electron_masses_by_direction_mₑ": {"along b": "over 50", "at 7° from c": "over 50", "at 7° from the normal to the bc plane": "over 50"}, "electron_density_of_states_mass_mₑ": 20, "effective_density_of_conduction_states_at_300_K_per_cm3": 2.2e+21, "conduction_bottom_at": "zone-boundary point k = (0, 0.5, 0)", "distance_to_the_next_conduction_band_of_its_spin_eV": 0.0, "hole_mass_mₑ": 12, "hole_masses_by_direction_mₑ": {"along b": 4.7, "along c": 35, "normal to the bc plane": "over 50"}, "hole_density_of_states_mass_mₑ": 8.9, "effective_density_of_valence_states_at_300_K_per_cm3": 6.6e+20, "valence_top_at": "Γ", "distance_to_the_next_valence_band_of_its_spin_eV": 0.0}, "ground_state": {"method": "r²SCAN", "program": "dft", "energy_above_hull_meV_per_atom": 1, "magnetic_order": "antiferromagnetic"}, "notes_on_the_results": {"notes": ["Electrons, whose edge lies at the zone-boundary point k = (0, 0.5, 0): 58 mₑ along b, 3900 at 7° from c and 17000 at 7° from the normal to the bc plane, with a harmonic mean of 170. Their density-of-states mass, with all bands and valleys, is 19.5 mₑ. Two bands of one spin meet at the edge, to within 5 meV.", "Holes, whose edge lies at Γ: 4.71 mₑ along b, 35.1 along c and 4200 normal to the bc plane, with a harmonic mean of 12.4. Their density-of-states mass, with all bands and valleys, is 8.89 mₑ. At the edge's own wavevector, the next band of its spin lies 0.03 eV lower. Among the states within 0.1 eV of the edge, that vertical distance falls to zero.", "The gap of these bands, 1.47 eV, is well under HSE06's, 4.67, but HSE06 can overstate the gaps of such compounds, so either may be the nearer.", "The remaining notes are on the crystal's structure and ground state.", "Without a U, the gap in r²SCAN of a compound with moments on an open d shell can be several times too narrow."], "on_the_method": {"known_error": "We have no test on magnets or on bands as narrow as its electrons' and holes', whose masses depend strongly on the functional, and whose real carriers often hop as small polarons."}}, "run_times": {"this_property": ["r²SCAN single point with band energies, 8 runs (64 atoms, 36 k-points, spin-polarised): from 2.4 min (bands at 18 k-points) to 16 min (bands at 104 k-points) on 16 vCPUs, summing to 63 min.", "BoltzTraP2, band interpolation and Boltzmann transport (64 atoms, 24 bands, 81 irreducible k-points): 3 s on 4 vCPUs (AMD EPYC).", "Together these used 17 vCPU-hours."]}}